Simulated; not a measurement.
{"formula": "Na5UO6", "space_group": "C2/m", "property": "band gap", "method": {"name": "HSE06, without phonons or spin–orbit coupling", "program": "dft", "known_error": "We have no test on such magnets, and in our tests on 44 magnetic insulators of 3d metals HSE06 missed the measured gap by 0.7 eV on average."}, "notes": ["The least direct gap is taken within one spin.", "Spin–orbit coupling, which is left out, may narrow this gap, as it does those of UO₃'s forms by 0.4 to 1.0 eV (Wei et al., 2025).", "Without it, HSE06's gaps for four of those are 0.3 to 1.3 eV wider than the measured ones.", "HSE06's band edges were sought on its k-mesh, at points where the ground state's bands lie at or near their edges, and where its own levels pointed to a narrower gap. So a place that symmetry doesn't fix is usually taken from those bands, and is only rough.", "HSE06 with spin–orbit coupling isn't set up here for magnets.", "Coordinates of k are in the reciprocal axes of the conventional cell.", "The remaining notes are on the crystal's structure and ground state.", "The ground state's two gaps alone don't show whether spin–orbit coupling has inverted the bands.", "r²SCAN can choose the wrong magnetic order, or give one to a crystal that really has none."], "caution": "The crystal's structure or ground state is in some doubt; see the notes after the results.", "structure": {"cell": {"a": 5.759, "b": 9.925, "c": 5.806, "beta": 109.85}, "sites": [["Na", "2a", 0, 0, 0], ["Na", "4g", 0, 0.3235, 0], ["Na", "4h", 0, 0.1667, 0.5], ["U", "2d", 0, 0.5, 0.5], ["O", "4i", 0.2899, 0, 0.7202], ["O", "8j", 0.2205, 0.3548, 0.7285]], "relaxed_in": "r²SCAN", "starting_structure": "a calculated one, made by putting other elements into a structure from the Materials Project or the Crystallography Open Database and relaxing it with the learned potential PET-OMat"}, "values": {"band_gap_eV": 0.85, "gap_type": "indirect", "valence_top_at": "zone-boundary point k = (0, 1, 0.5)", "conduction_bottom_at": "near k = (0.64, 0, −0.04)", "least_direct_gap_eV": 0.89, "least_direct_gap_at": "near k = (0.65, 0, −0.08)", "band_gap_with_spin_orbit_eV": null, "sizes_of_the_largest_moments_within_atomic_spheres_μB": {"O": 0.18}}, "ground_state": {"method": "r²SCAN", "program": "dft", "energy_above_hull_meV_per_atom": 43, "band_gap_eV": 0.08, "band_gap_with_spin_orbit_eV": 0.11, "magnetic_order": "ferromagnetic", "kind_of_order_is_decided_in_this_method": false}, "notes_on_the_results": {"notes": ["Both edges belong to the minority spin.", "The remaining notes are on the crystal's structure and ground state.", "The magnetic order is undecided, since the lowest states are too close to rank with confidence.", "Spin–orbit coupling takes the ground state's largest spin moment from 0.14 to 0.09 μB."]}, "run_times": {"this_property": ["HSE06 single point with band energies, 2 runs (12 atoms, 60 k-points, spin-polarised): 3.0 min (bands at 8 k-points) and 4.2 min (bands at 9 k-points) on 16 vCPUs (Intel Xeon).", "PBEsol+U single point (12 atoms, 3×3×3 k-mesh, spin-polarised): 9 s on 4 vCPUs (Intel Xeon).", "HSE06 single point (12 atoms, 60 k-points, spin-polarised): 59 s on 16 vCPUs (AMD EPYC).", "Together these used 2.2 vCPU-hours."]}}